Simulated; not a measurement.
{"material": "amorphous SiO₂/largely crystalline HfO₂ with an oxide layer of Li, at 3.6×10¹⁴ cations/cm²", "family": "thinner and thicker dipole layers between amorphous silica and largely crystalline hafnia", "design": {"dopant": "Li", "codopant": null, "share": 50, "cations": 4}, "added_cations_1e14_per_cm2": {"Li": 3.63}, "method": "Learned potentials made this structure. NEP89 quenched the two films, and PET-MAD relaxed them, and then, with every mass set to 25 u, melted the middle of the stack at 5000 K, held it at 3200 K for 4.5 ps, cooled it to 1400 K in 9 ps and then to 100 K, and relaxed it. r²SCAN at 500 eV (PAW, Γ point, dipole correction) then relaxed it for up to 12 steps, towards 0.12 eV/Å. Atoms tagged 0 stayed where the potentials put them, and those tagged 2 moved as one body. The undoped stacks' and crystalline oxides' values were calculated beforehand in the DFT code, with the same PAW files. A threshold shift is the vacuum step of a blank, which is the same stack with a layer of HfO₂, less this stack's. The blank's layer has as many cations as this one. What HSE06 adds to the blank is taken from a blank with eight. No cell was tested for whether bonds still join the silica to the hafnia.", "check_against_measurements": "At this dose the method failed its check. With La, Al and Y, mean shifts from the blank were 0.165 V off, where predicting no shift gives 0.166, though the three came out in the measured order. From the stack with no layer, which wasn't the check's zero, they were 0.05 V off. The measured values were interpolated or scaled from other doses, and the other elements and quantities are unchecked at this one. No measured shift was compared for Li.", "limits": "There is no silicon channel, gate metal or fixed charge, and the layer was put at the interface by hand. The potentials have no explicit long-range electrostatics. PET-MAD's energies favour large dipoles more than r²SCAN's do, so it probably exaggerates differences between layers. The slab's free faces can set its gap. The melt's height is fixed by an assumed volume for each oxide, which the added thickness mostly repeats.", "note": "This is one small glass. Its step scatters from glass to glass by 0.6 to 1.2 V, depending on the layer, so only the mean of many is a prediction. A state's shares are as the DFT code divides it among the atoms, and another division would give other shares.", "zero_of_the_shifts": "The blank only adds HfO₂ to HfO₂, which should shift nothing, yet its vacuum step lies 0.21 ± 0.05 V from that of the stack with no layer, for an unknown cause. So the zero of these shifts is unsure by about that much, and those from the blank were mostly more negative than the measured ones.", "threshold_shift_of_all_cells_V": {"mean": -0.721, "standard_error": 0.085, "cells": 127, "mean_from_the_stack_with_no_layer": -0.509}, "r2SCAN": {"vacuum_step_hafnia_less_silica_eV": -0.124, "slab_gap_eV": 4.045, "highest_filled_state_shares": {"O": 0.96, "Si": 0.0, "Hf": 0.04, "Li": 0.0}, "lowest_empty_state_shares": {"O": 0.66, "Si": 0.25, "Hf": 0.04, "Li": 0.04}, "threshold_shift_V": -1.491, "largest_force_left_eV_per_angstrom": 0.105, "dopants": {"Li": {"effective_coordination_number": 2.89, "oxygen_bond_angstrom": 1.981, "share_of_its_oxygens_on_Si": 0.8, "share_of_its_oxygens_on_Hf": 0.8}}, "Si_O_Si_bridges": 38, "oxygens_on_one_Si": 20, "O_O_bonds": 0}, "structure_from_the_learned_potentials": {"cell_angstrom": [10.5, 10.5, 27.0], "elements": "O O Si O O O O Si O O O Si O O O Si O Si Si O O O O O O O Si O Si Si O O O Si O O Si O Si O Si O O O O Si O O Si O Si O O O O Si O O Si O O Si Si O O Si Si O Si Si O O O O Hf O O O O O O O O O Hf Hf O Hf Hf O O Hf O Hf O O O Hf O Hf Hf O O O O O O Hf Hf O O O Hf Hf O O Hf O Hf O O Hf O O O Hf O O O O Hf Hf O Hf O O O Hf O O O O Hf Hf O O Li Li Li Li", "tags": "100010011000011001001011001001101010111110011001111100111000010011110011221211122212221211122112112121212221221112121211222212211112221121112121111111", "positions_angstrom": [[6.181, 8.692, 9.899], [10.329, 9.98, 5.49], [3.38, 1.358, 6.193], [6.757, 5.049, 8.386], [0.934, 9.511, 9.884], [6.169, 8.656, 5.689], [4.841, 9.188, 7.872], [2.586, 1.762, 15.919], [7.409, 2.077, 16.777], [3.032, 5.545, 5.264], [8.821, 7.913, 5.565], [7.364, 7.682, 6.233], [7.902, 3.769, 6.418], [8.076, 7.126, 10.413], [1.941, 2.548, 9.631], [0.332, 0.782, 6.308], [10.494, 8.426, 7.598], [3.572, 2.374, 9.183], [10.331, 9.633, 8.687], [9.469, 2.91, 8.414], [0.517, 4.692, 15.679], [4.723, 3.605, 9.014], [2.389, 2.97, 14.838], [6.304, 7.108, 12.566], [10.488, 4.592, 6.709], [1.016, 7.548, 5.299], [0.303, 3.135, 9.519], [3.54, 8.05, 5.927], [9.413, 3.357, 6.853], [2.243, 9.068, 10.722], [3.865, 1.952, 12.708], [0.295, 0.471, 7.911], [0.3, 1.379, 13.088], [10.304, 8.426, 5.968], [6.334, 1.56, 14.121], [1.853, 0.997, 5.872], [1.459, 7.915, 13.218], [8.209, 9.06, 16.311], [6.561, 0.037, 13.635], [6.242, 5.131, 10.89], [4.189, 0.728, 11.731], [9.912, 2.078, 5.986], [6.963, 6.157, 5.929], [4.788, 6.501, 9.084], [0.763, 4.676, 9.174], [3.625, 4.202, 6.03], [1.872, 6.428, 7.43], [1.874, 7.812, 11.665], [7.681, 8.302, 9.368], [3.447, 8.546, 9.822], [5.527, 5.039, 9.412], [2.903, 10.223, 11.67], [3.558, 1.579, 7.8], [3.666, 2.724, 5.341], [8.19, 10.259, 13.588], [4.832, 8.162, 9.143], [5.536, 10.405, 12.289], [4.324, 0.111, 5.726], [2.386, 6.914, 5.946], [5.187, 4.408, 6.398], [7.48, 7.823, 7.832], [9.468, 7.99, 16.183], [4.714, 9.126, 6.27], [2.556, 3.998, 7.254], [0.211, 8.942, 13.309], [7.274, 6.279, 11.597], [10.327, 2.834, 12.6], [4.307, 1.39, 10.255], [6.7, 4.818, 6.775], [1.29, 4.928, 7.666], [8.515, 5.726, 12.503], [8.83, 9.482, 9.336], [6.225, 5.716, 21.671], [0.975, 8.47, 19.911], [10.195, 0.051, 14.384], [0.967, 5.742, 19.719], [4.057, 4.872, 15.774], [2.765, 8.331, 14.114], [9.011, 3.206, 13.52], [4.479, 8.472, 19.899], [4.477, 0.497, 19.714], [6.225, 0.466, 21.667], [5.902, 9.382, 14.601], [2.722, 5.718, 21.665], [9.728, 9.59, 20.208], [7.973, 1.753, 21.304], [2.733, 4.822, 18.085], [7.974, 7.002, 21.301], [0.868, 0.326, 17.528], [2.394, 9.566, 17.881], [1.849, 2.051, 17.329], [4.475, 1.755, 21.298], [4.474, 3.221, 19.908], [2.5, 8.542, 16.13], [6.182, 4.064, 14.347], [9.725, 8.155, 21.736], [6.168, 4.547, 18.035], [8.064, 0.402, 17.561], [6.223, 8.157, 21.723], [4.534, 2.953, 14.323], [4.475, 7.007, 21.292], [8.397, 4.725, 15.673], [6.223, 2.907, 21.732], [9.701, 0.922, 16.142], [0.971, 3.218, 19.908], [9.722, 5.713, 21.671], [7.981, 8.467, 19.911], [9.699, 5.32, 14.09], [9.72, 4.337, 20.201], [9.721, 2.905, 21.729], [3.644, 4.599, 13.237], [9.706, 4.379, 18.118], [7.988, 5.371, 17.56], [2.721, 4.338, 20.201], [9.71, 9.931, 18.217], [2.728, 8.156, 21.722], [2.304, 5.041, 14.686], [9.728, 0.464, 21.68], [7.631, 2.954, 15.022], [1.813, 0.322, 15.485], [2.722, 2.906, 21.728], [2.728, 9.589, 20.197], [7.98, 0.491, 19.723], [4.476, 5.742, 19.716], [9.633, 6.872, 17.362], [0.973, 1.753, 21.3], [2.729, 0.465, 21.665], [0.776, 4.088, 12.973], [1.019, 6.435, 13.712], [6.34, 9.855, 17.928], [6.132, 8.593, 16.446], [6.225, 4.338, 20.202], [7.971, 3.214, 19.908], [0.972, 7.004, 21.3], [0.324, 8.922, 16.022], [10.154, 2.817, 10.961], [7.972, 5.741, 19.719], [0.857, 5.436, 17.559], [6.647, 6.78, 16.972], [1.954, 6.675, 16.324], [0.97, 0.495, 19.719], [9.154, 7.191, 14.807], [6.231, 9.59, 20.197], [4.546, 5.692, 17.483], [4.296, 7.758, 16.753], [4.187, 1.629, 15.839], [2.564, 3.421, 12.267], [5.051, 8.405, 13.003], [8.614, 8.195, 13.252], [5.372, 5.467, 13.225]]}, "structure_after_r2SCAN": {"cell_angstrom": [10.5, 10.5, 27.0], "elements": "O O Si O O O O Si O O O Si O O O Si O Si Si O O O O O O O Si O Si Si O O O Si O O Si O Si O Si O O O O Si O O Si O Si O O O O Si O O Si O O Si Si O O Si Si O Si Si O O O O Hf O O O O O O O O O Hf Hf O Hf Hf O O Hf O Hf O O O Hf O Hf Hf O O O O O O Hf Hf O O O Hf Hf O O Hf O Hf O O Hf O O O Hf O O O O Hf Hf O Hf O O O Hf O O O O Hf Hf O O Li Li Li Li", "tags": "100010011000011001001011001001101010111110011001111100111000010011110011221211122212221211122112112121212221221112121211222212211112221121112121111111", "positions_angstrom": [[6.172, 8.732, 9.888], [10.329, 9.98, 5.49], [3.38, 1.358, 6.193], [6.757, 5.049, 8.386], [0.946, 9.494, 9.839], [6.169, 8.656, 5.689], [4.841, 9.188, 7.872], [2.006, 1.834, 15.896], [6.885, 2.437, 16.969], [3.032, 5.545, 5.264], [8.821, 7.913, 5.565], [7.364, 7.682, 6.233], [7.902, 3.769, 6.418], [8.014, 7.102, 10.353], [1.876, 2.587, 9.598], [0.332, 0.782, 6.308], [10.494, 8.426, 7.598], [3.515, 2.413, 9.17], [10.331, 9.633, 8.687], [9.469, 2.91, 8.414], [0.066, 4.733, 15.615], [4.723, 3.605, 9.014], [1.926, 2.971, 14.75], [6.223, 7.162, 12.465], [10.488, 4.592, 6.709], [1.016, 7.548, 5.299], [0.246, 3.188, 9.53], [3.54, 8.05, 5.927], [9.413, 3.357, 6.853], [2.18, 9.05, 10.764], [3.628, 1.983, 12.774], [0.295, 0.471, 7.911], [-0.047, 1.401, 13.023], [10.304, 8.426, 5.968], [6.003, 1.397, 14.452], [1.853, 0.997, 5.872], [1.004, 7.986, 13.18], [7.525, 9.119, 16.287], [6.2, -0.001, 13.681], [6.108, 5.147, 10.859], [3.979, 0.804, 11.763], [9.912, 2.078, 5.986], [6.963, 6.157, 5.929], [4.774, 6.53, 9.01], [0.735, 4.718, 9.167], [3.625, 4.202, 6.03], [1.872, 6.428, 7.43], [1.683, 7.847, 11.708], [7.665, 8.321, 9.357], [3.472, 8.521, 9.962], [5.483, 5.054, 9.363], [2.735, 10.26, 11.685], [3.558, 1.579, 7.8], [3.666, 2.724, 5.341], [7.788, 10.193, 13.489], [4.814, 8.186, 9.162], [5.332, 10.506, 12.258], [4.324, 0.111, 5.726], [2.386, 6.914, 5.946], [5.187, 4.408, 6.398], [7.48, 7.823, 7.832], [8.805, 8.099, 16.13], [4.714, 9.126, 6.27], [2.556, 3.998, 7.254], [-0.282, 8.958, 13.146], [7.158, 6.282, 11.515], [10.065, 2.9, 12.598], [4.167, 1.452, 10.294], [6.7, 4.818, 6.775], [1.29, 4.928, 7.666], [8.336, 5.641, 12.387], [8.826, 9.487, 9.326], [5.471, 5.881, 21.599], [0.221, 8.635, 19.838], [9.723, 0.087, 14.271], [0.213, 5.907, 19.647], [3.495, 4.894, 15.744], [2.166, 8.502, 14.188], [8.744, 3.258, 13.516], [3.725, 8.637, 19.826], [3.724, 0.662, 19.641], [5.472, 0.631, 21.594], [5.428, 9.274, 14.46], [1.969, 5.882, 21.593], [8.974, 9.755, 20.136], [7.219, 1.918, 21.231], [2.039, 4.925, 18.017], [7.22, 7.167, 21.228], [0.186, 0.486, 17.494], [1.676, 9.754, 17.886], [1.157, 2.202, 17.228], [3.721, 1.92, 21.225], [3.72, 3.386, 19.836], [1.859, 8.68, 16.157], [5.864, 3.91, 14.285], [8.971, 8.32, 21.663], [5.427, 4.678, 17.992], [7.284, 0.586, 17.485], [5.469, 8.322, 21.65], [4.155, 2.984, 14.46], [3.721, 7.172, 21.22], [7.89, 4.782, 15.607], [5.469, 3.072, 21.66], [8.817, 1.134, 15.79], [0.217, 3.383, 19.835], [8.968, 5.878, 21.599], [7.227, 8.632, 19.838], [9.236, 5.407, 14.136], [8.966, 4.502, 20.128], [8.968, 3.07, 21.656], [3.344, 4.599, 13.22], [9.006, 4.501, 18.058], [7.277, 5.396, 17.463], [1.968, 4.503, 20.128], [8.956, 10.233, 18.118], [1.974, 8.321, 21.65], [1.835, 5.004, 14.502], [8.974, 0.629, 21.607], [7.395, 2.852, 15.096], [1.17, 0.425, 15.476], [1.968, 3.071, 21.655], [1.974, 9.754, 20.124], [7.226, 0.656, 19.65], [3.722, 5.907, 19.643], [8.927, 6.969, 17.293], [0.219, 1.918, 21.227], [1.975, 0.63, 21.592], [0.556, 4.124, 12.936], [0.576, 6.5, 13.673], [5.615, 9.981, 17.822], [5.492, 8.64, 16.37], [5.471, 4.503, 20.13], [7.217, 3.378, 19.836], [0.218, 7.169, 21.227], [-0.38, 9.114, 15.988], [10.036, 2.899, 10.936], [7.218, 5.906, 19.646], [0.183, 5.531, 17.49], [5.971, 6.813, 16.8], [1.204, 6.907, 16.431], [0.216, 0.66, 19.646], [8.631, 7.282, 14.734], [5.478, 9.755, 20.125], [3.84, 5.815, 17.446], [3.63, 7.869, 16.762], [3.604, 1.632, 15.925], [2.35, 3.401, 12.205], [4.946, 8.42, 12.747], [8.174, 8.263, 13.143], [5.184, 5.346, 13.136]]}, "run_times": ["melt and quench of 2 cells with the learned potential PET-MAD, 64 runs (150 atoms): 2,123 to 4,184 s each on 4 vCPUs (AMD EPYC, Intel Xeon).", "r²SCAN relaxation, 127 runs (150 atoms): 63 to 584 s each on 16 vCPUs (AMD EPYC, Intel Xeon).", "HSE06 single point, 4 runs (150 atoms): 293 to 664 s each on 16 vCPUs (AMD EPYC)."]}